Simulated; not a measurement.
{"formula": "La2Ir3AgSb4", "space_group": "P-4m2", "property": "Mössbauer parameters", "of": {"nucleus": "121Sb"}, "method": {"name": "r²SCAN", "program": "dft", "known_error": "In our tests its isomer shifts missed 16 measured ones by 0.5 mm/s on average, and its quadrupole couplings missed 83 measured ones of various elements, three of them Sb's, by 10% in the median."}, "notes": ["The parameters are for atoms at rest. Velocities are for the γ ray of 37.13 keV. The coupling is eQVzz, for the ground level's tabulated quadrupole moment Q of −543 mb (Stone, IAEA, INDC(NDS)-0833, 2021). A site's number counts its element's sites in the structure's order.", "The isomer shift is against InSb, from the density at the nucleus by a straight line that is fitted to the measured shifts of 16 sites. In our tests that line put InSb itself at +0.47 mm/s, and not at zero. How well it ranks similar crystals hasn't been tested.", "Spin–orbit coupling is left out, which can move the gradients at and beside Ir and Sb. In our tests it moved some heavy elements' by next to nothing, and Bi's in Bi₂Se₃ by over half."], "structure": {"cell": {"a": 4.636, "c": 10.494}, "sites": [["La", "2g", 0, 0.5, 0.2497], ["Ir", "1a", 0, 0, 0], ["Ir", "2g", 0, 0.5, 0.6158], ["Ag", "1b", 0.5, 0.5, 0], ["Sb", "1c", 0.5, 0.5, 0.5], ["Sb", "1d", 0, 0, 0.5], ["Sb", "2g", 0, 0.5, 0.8634]], "relaxed_in": "r²SCAN", "starting_structure": "a calculated one from the Alexandria database"}, "values": {"sites": {"Sb1": {"isomer_shift_mm_per_s": 2.13, "quadrupole_coupling_mm_per_s": 4.05, "Vzz_1e21_V_per_m2": -9.24, "asymmetry": 0, "Vzz_axis": "along c"}, "Sb2": {"isomer_shift_mm_per_s": 1.94, "quadrupole_coupling_mm_per_s": 4.51, "Vzz_1e21_V_per_m2": -10.3, "asymmetry": 0, "Vzz_axis": "along c"}, "Sb3": {"isomer_shift_mm_per_s": 2.03, "quadrupole_coupling_mm_per_s": -1.01, "Vzz_1e21_V_per_m2": 2.31, "asymmetry": 0.37, "Vzz_axis": "at right angles to c"}}, "mean_isomer_shift_mm_per_s": 2.03}, "ground_state": {"method": "r²SCAN", "program": "dft", "energy_above_hull_meV_per_atom": 58, "magnetic_order": "none"}, "notes_on_the_results": {"notes": ["By Löwdin's projections, Sb1's valence shell holds 1.53 s and 3.36 p electrons, of which the p orbital along the axis of Vzz holds 1.22 electrons, and the two across it 1.07 each on average; Sb2's valence shell holds 1.54 s and 3.35 p electrons, of which the p orbital along the axis of Vzz holds 1.23 electrons, and the two across it 1.06 each on average; Sb3's valence shell holds 1.56 s and 3.62 p electrons, of which the p orbital along the axis of Vzz holds 1.24 electrons, and the two across it 1.19 each on average. These counts move charge from anions to cations, so they compare only between sites with like neighbours, and to about 0.03 electron. In our tests an imbalance of under 0.2 electron followed the gradient poorly. In a few test crystals an s electron was worth about −19 mm/s of shift, and a p electron +1."]}, "run_times": {"this_property": ["r²SCAN single point with electric field gradients (10 atoms, 1,800 k-points): 32 s on 16 vCPUs (AMD EPYC).", "r²SCAN single point with electric field gradients (10 atoms, 784 k-points): 66 s on 4 vCPUs (AMD EPYC).", "r²SCAN single point (10 atoms, 384 k-points): 31 s on 4 vCPUs (AMD EPYC).", "Together these used 15 vCPU-minutes."]}}